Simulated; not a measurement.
{"formula": "C13H11BrF3NO4", "space_group": "P-1", "property": "band gap", "method": {"name": "HSE06, without phonons or spin–orbit coupling, but for the values that name the coupling", "program": "dft", "known_error": "In our tests on crystals of molecules or rare-gas atoms, HSE06's gap was 2 to 4.6 eV narrower than our G₀W₀'s and 3.8 narrower than one measured band gap, though 0.3 above one edge of absorption."}, "notes": ["Coordinates of k are in the reciprocal axes of the conventional cell."], "caution": "The crystal's structure or ground state is in some doubt; see the notes after the results.", "values": {"band_gap_eV": 4.31, "gap_type": "direct", "valence_top_at": "zone-boundary point k = (0, 0.5, 0)", "conduction_bottom_at": "zone-boundary point k = (0, 0.5, 0)", "least_direct_gap_eV": 4.31, "band_gap_with_spin_orbit_eV": 4.3}, "structure": {"cell": {"a": 9.995, "b": 8.441, "c": 9.864, "alpha": 73.96, "beta": 59.68, "gamma": 85.11}, "sites": [["C", "2i", -0.0065, 0.4795, 0.2319], ["C", "2i", 0.1115, 0.2289, 0.5089], ["C", "2i", 0.1368, 0.565, 0.79], ["C", "2i", 0.137, 0.3695, 0.3643], ["C", "2i", 0.2734, 0.1487, 0.0621], ["C", "2i", 0.3009, 0.5966, 0.6359], ["C", "2i", 0.3068, 0.4087, 0.84], ["C", "2i", 0.3249, 0.0553, 0.1647], ["C", "2i", 0.3578, 0.2936, 0.9436], ["C", "2i", 0.3586, 0.7794, 0.5761], ["C", "2i", 0.4483, 0.7566, 0.9726], ["C", "2i", 0.501, 0.6632, 0.0736], ["C", "2i", 0.4627, 0.1038, 0.1485], ["H", "2i", -0.0041, 0.7608, 0.382], ["H", "2i", 0.1063, 0.1106, 0.4867], ["H", "2i", 0.1042, 0.6698, 0.8429], ["H", "2i", 0.1332, 0.4901, 0.3861], ["H", "2i", 0.2069, 0.2314, 0.5323], ["H", "2i", 0.2468, 0.3655, 0.2542], ["H", "2i", 0.2587, 0.9432, 0.2548], ["H", "2i", 0.338, 0.7209, 0.9897], ["H", "2i", 0.4138, 0.5306, 0.4334], ["H", "2i", 0.4356, 0.5518, 0.166], ["H", "2i", 0.4983, 0.9702, 0.771], ["O", "2i", 0.013, 0.351, 0.3321], ["O", "2i", 0.0696, 0.6096, 0.1636], ["O", "2i", 0.1543, 0.429, 0.904], ["O", "2i", 0.3039, 0.548, 0.5116], ["N", "2i", 0.3979, 0.4992, 0.6955], ["Br", "2i", 0.0954, 0.0613, 0.0794], ["F", "2i", 0.2727, 0.8764, 0.5222], ["F", "2i", 0.3522, 0.8322, 0.6959], ["F", "2i", 0.4933, 0.1968, 0.547]], "relaxed_in": "r²SCAN+rVV10", "starting_structure": "a measured one from the Crystallography Open Database"}, "ground_state": {"method": "r²SCAN+rVV10", "program": "dft", "energy_above_hull_meV_per_atom": 291, "band_gap_eV": 3.56, "magnetic_order": "none"}, "notes_on_the_results": {"notes": ["The gap with spin–orbit coupling is HSE06's, less the 0.01 eV that the coupling takes from the gap in r²SCAN on this structure.", "The remaining notes are on the crystal's structure and ground state.", "The crystal's relaxation moved far from the starting structure.", "Its volume ends 5% smaller and its cell's b ends 11% shorter than in the measured structure from which it began. The calculation leaves out thermal and zero-point expansion."]}, "run_times": {"this_property": ["HSE06 single point with band energies (66 atoms, 8 k-points, bands at 4 k-points): 47 s on 32 vCPUs (Intel Xeon).", "r²SCAN single point, 2 runs (66 atoms): 5 s (18 k-points) and 15 s (64 k-points) on 16 vCPUs (AMD EPYC).", "r²SCAN single point with band energies, 3 runs (66 atoms, 18 k-points): from 17 s (bands at 24 k-points) to 63 s (bands at 76 k-points) on 16 vCPUs (Intel Xeon), summing to 2.4 min.", "r²SCAN+SOC single point with band energies (66 atoms, 18 k-points, with a search for the band edges over many further k-points): 63 s on 16 vCPUs (Intel Xeon).", "Together these used 85 vCPU-minutes.", "Of these, the runs added for a study of the band edges with spin–orbit coupling (methods run: r²SCAN, r²SCAN+SOC) used 60 vCPU-minutes.", "A calculation may also rest on runs that weren't added for it."]}}